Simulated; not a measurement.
{"title": "H₂O₂ breaking the Si–Si dimer bond of (*Si)₂(*SiH)SiH, on Si(100)-(2×1), with one H on each dimer atom (strained by +2%)", "sort": "cleavage of a dimer bond", "process": "chemical etching, by neutral molecules or atoms in a vacuum, with no ions, light or solvent", "equation": "(*Si)₂(*SiH)SiH + H₂O₂(g) → (*Si)₂SiH(OH) + *SiH(OH)", "notation": "A star marks an atom that is bound to the rest of the solid, a dot a dangling bond, and (g) one molecule or atom in the gas.", "surface": "Si(100)-(2×1), with one H on each dimer atom. The slab was stretched by 2% along both directions of its plane, and its held atoms kept their heights.", "molecules": ["H₂O₂, hydrogen peroxide"], "series": [{"series": "A molecule breaks one of a surface atom's bonds (the proton's relay: none; the surface: Si(100)-(2×1), with one H on each dimer atom; the site: 1; the bond: to *SiH (a dimer bond); the atom's end groups: H; the atom's bonds to the solid: 3; the strain, in %: 2)", "what_changes": "the etchant", "here": "H₂O₂"}, {"series": "A molecule breaks one of a surface atom's bonds (the etchant: H₂O₂; the proton's relay: none; the surface: Si(100)-(2×1), with one H on each dimer atom; the site: 1; the atom's end groups: H; the atom's bonds to the solid: 3; the strain, in %: 2; the kind of bond: one to the solid)", "what_changes": "the bond", "here": "to *SiH (a dimer bond)"}, {"series": "A molecule breaks one of a surface atom's bonds (the etchant: H₂O₂; the proton's relay: none; the surface: Si(100)-(2×1), with one H on each dimer atom; the site: 1; the bond: to *SiH (a dimer bond); the atom's end groups: H; the atom's bonds to the solid: 3)", "what_changes": "the strain, in %", "here": "2"}], "method": {"slab": "The slab was cut from the bulk crystal, with 7 atomic layers and an H-capped back. The lowest 2 layers and their H are held. For this record DFT relaxed all but the 32 held atoms of the slab's 80 (Si₅₆H₂₄), in a periodic cell of 11.09 by 11.09 Å at 90° (1.23 nm²) that is 22.5 Å high. The cell's sides and the held atoms' places were set beforehand, with our DFT code, another plane-wave PAW code.", "dft": "Plane-wave PAW DFT in VASP 6.6.1, with a cutoff of 500 eV, a 2×2 mesh of k-points shifted from Γ by 0.5 and 0.5 of a step, Gaussian smearing of 0.01 eV and a dipole correction. Each gas is one molecule in a box, at the same cutoff. The PAW datasets are VASP's H_GW, O_GW_new and Si, whose projectors are applied in real space on slabs. Structures were converged on r²SCAN+rVV10's own forces, to 0.03 eV/Å unless a doubt says otherwise, by our optimiser, in which a learned potential only chooses the next point. Each energy is then a single point from a fresh start, with its total moment held at a whole number. Where a closed shell on a slab had orbitals that polarise easily, or a narrow gap, a start with opposed moments was tried too, and a triplet if that won, if the gap was narrow or, in r²SCAN+rVV10, if one atom had filled and empty levels close together. A molecule with a small gap was tried at other total moments. Other methods began from r²SCAN+rVV10's moments, and on a slab kept an open shell's total. The lowest state is given, and that search can miss a lower one. The values in HSE06-D3(BJ), rev-vdW-DF2 and RPBE are such single points on r²SCAN+rVV10's structures, and not those methods' own minima or saddles. RPBE has no dispersion term, so can put a state that dispersion binds, as it does a large adsorbed molecule, far too high. Short launches in RPBE start each run, seed its spins, and print the charges of r²SCAN+rVV10's orbitals, which they then hold still. Their energies and forces, of which VASP can warn, aren't used. HSE06's exact exchange is on VASP's coarser grid (PRECFOCK = Fast), which by an estimate puts about 1% of such cases off by 0.02 to 0.05 eV, or over 10% of a small value.", "search": "Paths were searched with the potential PET-MAD (PET-MAD-S 1.6, learned from r²SCAN without spin), with D3(BJ) added. From 1 choice of reacting atoms it relaxed 80 poses with the bonds half made, tried to climb from 16 of them to saddles, and drove the bonds from 26 other starts, and found 0 paths. A path, or another reaction altogether, may exist. Beside those counts, a second search from 40 new starts, with another learned potential, offered DFT no further path. Paths that begin after some other reaction were refused. That was so for 2 of the first search's tries, so another reaction may come first. Products with no other broken bond were also sought from every side of the bond. A further try sought open lines along which to lead the etchant to the bond, but none looked promising in PET-MAD, so DFT followed none.", "zero_point_terms": "They are harmonic, from the vibrations of 12 atoms at and around the reacting bonds, with all the others held. DFT's are from central differences of 0.03 Å, which soften the turning of an X–H, so that a free H₂'s or HF's reads up to about 200i cm⁻¹. "}, "known_errors": ["Where 17 saddles from the same search were set against experiments, mostly for small molecules on silicon and metals, r²SCAN+rVV10's energy from the gas was off by 0.38 eV on average (70% of their mean size), and too low in 16. Against seven measured activation energies of eliminations from silanes, halodisilanes and germanes in the gas, r²SCAN+rVV10 with zero-point terms was off by 0.18 eV on average (8%), and missed our mark on the changes between like reactions (0.28 eV off, or about 100% of their mean size). On those molecules ωB97M-V (7%) and CCSD(T) (5%) met our marks. The highest step of one atom's removal didn't predict the measured activation energies of eight whole etches of Si and SiO₂, and missed our mark. Three of those, all by halogens or their atoms, had a stage for which no path to a stable product was found, and the other five were off by 0.8 eV on average (about 80%). These checks, and any counts of repeated searches, are from calculations in our DFT code, another code. The quickest 26 of 28 steps that were searched afresh in both codes had the same sort of outcome, though in one a search found only a part of the path. Their r²SCAN+rVV10 barriers and other energies differed by a mean 0.018 eV (under 2%), and by at most 0.05 eV but for two reaction energies (0.13 and 0.28 eV), whose searches probably found different products. The other 2 weren't compared.", "In a random 44 steps with a whole barrier, a harder search from another seed moved that by a mean 0.04 eV (3%), and lowered no highest saddle by over 0.05 eV, but in two it found only a barrier 0.3 or 0.5 eV (5 or 48%) higher. Of eight with a partial or stray path, it lowered one by 1.05 eV (75% of those barriers' mean). Of 11 with no barrier, it gave a saddle in one. ", "Energies are electronic ones, extrapolated to no smearing, with no zero-point, thermal or entropy terms and no spin–orbit coupling. They hold for this slab and coverage, and the slab's size wasn't varied for this case."], "doubts": ["In this step both of the molecule's halves form new bonds. A step in which one atom is taken and the rest escapes as a radical wasn't searched, and may be easier.", "This is the flat monohydride, whereas a wafer that was last cleaned in HF is rougher and richer in H."], "reacting_bonds": {"mechanism_searched": "The reacting Si atom gains OH, and the Si atom from which it parts gains OH.", "where_the_product's_search_began": "directly", "bonds_to_form": ["Si49–O81", "Si52–O82"], "bonds_to_break": ["O81–O82", "Si49–Si52"]}, "outcome": "No path for this step was found, so the barrier is unknown. The search ended thus: “The search with the potential found no path.” The product is the lowest that a separate search with the potential found, relaxed by DFT.", "values": [{"quantity": "barrier", "definition": "No path was found.", "eV": null}, {"quantity": "reaction energy", "definition": "The energy of the surface after the step less that of the reactants apart. It's negative where the step releases energy.", "eV": {"r²SCAN+rVV10": -5.34, "HSE06-D3(BJ)": -5.19, "rev-vdW-DF2": -5.02, "RPBE": -4.41}, "agreement": "The slab's 3 methods with dispersion agree on the sign, and span 0.32 eV, or 6% of r²SCAN+rVV10's value. RPBE, without dispersion, has the same sign as r²SCAN+rVV10.", "zero_point_term_to_add_eV": {"r²SCAN+rVV10": 0.07}}], "states": {"about": "All of these are r²SCAN+rVV10's, unless a key names another method. An atom's number is its place in the cell, and a bonded neighbour is any atom within about 1.3 times the sum of the covalent radii, which at a saddle can be a mere contact. Energies count from the surface before the step, with any arriving gas far away. Stiff vibrations are the harmonic ones above 1300 cm⁻¹, of the atoms around the reacting bonds alone. A slab's gap and edges are those of the whole thin slab at its k-points, surface states and underside included, so they aren't the material's own. Those points omit Γ, so they can overstate even the slab's gap, and serve only to compare states. Where a molecule has no bound empty level, its LUMO is a state of its box. The dipole is the whole cell's, and is positive where its positive end is on top. Bader's charges are left out where their basins were doubtful, and on a slab with covalent bonds between like atoms, where their signs can mislead. Hirshfeld's are on another scale, and are usually several times smaller. ", "in_order": [{"state": "the surface before the step", "is": "a minimum", "lengths_Å": {"Si49–Si52": 2.42}, "stiff_vibrations_per_cm": [2150, 2157], "bonded_neighbours_Å": {"Si49": "H73 1.49, Si48 2.38, Si41 2.38, Si52 2.42", "Si52": "H76 1.49, Si43 2.38, Si44 2.38, Si49 2.42"}, "hirshfeld_charges_e": {"Si49": 0.07, "Si52": 0.07}, "gap_eV": {"r²SCAN+rVV10": 1.65, "HSE06-D3(BJ)": 2.08}, "band_edges_from_the_vacuum_eV": {"r²SCAN+rVV10": {"highest_filled": -5.44, "lowest_empty": -3.79}, "HSE06-D3(BJ)": {"highest_filled": -5.68, "lowest_empty": -3.6}}, "dipole_e_Å": 0.04}, {"state": "the arriving gas", "is": "a molecule of H₂O₂", "lengths_Å": {"O81–O82": 1.45}, "stiff_vibrations_per_cm": [1326, 1430, 3721, 3733], "bonded_neighbours_Å": {"O81": "H83 0.97, O82 1.45", "O82": "H84 0.97, O81 1.45"}, "hirshfeld_charges_e": {"O81": -0.16, "O82": -0.16}, "homo_lumo_gap_eV": {"r²SCAN+rVV10": 5.91, "HSE06-D3(BJ)": 7.35}}, {"state": "the surface after the step", "is": "a minimum", "energy_eV": -5.34, "lengths_Å": {"Si49–O81": 1.63, "Si52–O82": 1.68, "O81–O82": 2.69, "Si49–Si52": 4.36}, "stiff_vibrations_per_cm": [2132, 2150, 3444, 3799], "bonded_neighbours_Å": {"Si49": "H73 1.49, O81 1.63, Si48 2.38, Si41 2.38", "Si52": "H76 1.50, O82 1.68, Si43 2.37, Si44 2.37", "O81": "H83 0.98, Si49 1.63", "O82": "H84 0.96, Si52 1.68"}, "hirshfeld_charges_e": {"Si49": 0.22, "Si52": 0.22, "O81": -0.31, "O82": -0.25}, "gap_eV": {"r²SCAN+rVV10": 1.64, "HSE06-D3(BJ)": 2.08}, "band_edges_from_the_vacuum_eV": {"r²SCAN+rVV10": {"highest_filled": -5.31, "lowest_empty": -3.68}, "HSE06-D3(BJ)": {"highest_filled": -5.58, "lowest_empty": -3.51}}, "dipole_e_Å": 0.1}]}, "structures": {"about": "Positions in Å of the reacting groups and the atoms that hold them, with the vacuum along +z. The minima and saddles are r²SCAN+rVV10's. The slab is periodic in its plane, so two bonded atoms may be printed a cell apart.", "the surface before the step": "Si41 4.25 6.84 13.64; Si43 4.07 1.47 13.64; Si44 6.84 4.25 13.64; Si48 1.47 4.07 13.64; Si49 3.30 5.01 14.83; Si52 5.01 3.30 14.83; H73 2.95 5.37 16.23; H76 5.37 2.95 16.23", "the surface after the step": "Si41 4.20 6.88 13.66; Si43 4.10 1.42 13.64; Si44 6.89 4.22 13.63; Si48 1.43 4.11 13.66; Si49 2.62 5.69 14.99; Si52 5.71 2.61 14.91; H73 1.60 6.72 15.34; H76 6.74 1.60 15.31; O81 3.17 5.12 16.42; O82 5.04 3.19 16.33; H83 3.82 4.40 16.41; H84 5.66 3.33 17.06"}, "run_times": ["search for the step's paths with the learned potential PET-MAD and D3(BJ), 2 runs (84 atoms): 2,155 to 4,584 s each on 16 vCPUs (AMD EPYC).", "starts for a second search with the learned potential PET-MAD and D3(BJ), 2 runs (84 atoms): 308 to 331 s each on 8 vCPUs (AMD EPYC).", "searches for saddles and their ends with a learned potential, and not DFT, 2 runs (84 atoms): 61 to 141 s each on one shared H100.", "search for the lowest product with the learned potential PET-MAD and D3(BJ) (84 atoms): 194 s on 16 vCPUs (Intel Xeon).", "single points of a molecule or a capped cluster in HSE06-D3(BJ), ωB97M-V, r²SCAN+rVV10, in a triple-zeta basis, in PySCF, 2 runs (4 to 25 atoms): 19 to 340 s each on 8 vCPUs (Intel Xeon).", "single points of a molecule or a capped cluster in HSE06-D3(BJ), ωB97M-V, r²SCAN+rVV10, in a triple-zeta basis, in PySCF, 2 runs (29 atoms): 296 to 353 s each on 16 vCPUs (AMD EPYC).", "search for open lines to the bond with the learned potential PET-MAD and D3(BJ) (84 atoms): 930 s on 16 vCPUs (AMD EPYC).", "search for an intact product with the learned potential PET-MAD and D3(BJ) (84 atoms): 535 s on 16 vCPUs (AMD EPYC)."]}